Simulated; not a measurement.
{"formula": "KSnVCl6", "space_group": "P312", "property": "refractive index and optical absorption", "method": {"name": "r²SCAN+U+rVV10 by independent particles, moved to HSE06's gap, without excitons, local fields, phonons or spin–orbit coupling", "program": "dft", "known_error": "We have no test on magnets, and in our tests on 54 other crystals with direct gaps over 1.2 eV, it missed the refractive index measured below the gap by 3% on average."}, "notes": ["HSE06 can hold up moments and open a false gap in a compound that is really a metal, as many with one d electron or a mixed valence are.", "The onsets share the error of HSE06's gap. In our tests on 44 magnetic insulators of 3d metals, HSE06 missed the measured gap, mostly an edge of absorption, by 0.7 eV on average, and was usually too wide.", "Coordinates of k are in the reciprocal axes of the conventional cell.", "The remaining notes are on the crystal's structure and ground state.", "In our tests on five chlorides and bromides, the gap in r²SCAN with a U was up to 1.5 eV too narrow.", "r²SCAN+U+rVV10 can choose the wrong magnetic order, or give one to a crystal that really has none."], "caution": "Some of these results are doubtful; see the notes after them.", "structure": {"cell": {"a": 6.876, "c": 6.323}, "sites": [["K", "1a", 0, 0, 0], ["Sn", "1d", "1/3", "2/3", 0.5], ["V", "1f", "2/3", "1/3", 0.5], ["Cl", "6l", 0.3874, 0.0443, 0.7209]], "relaxed_in": "r²SCAN+U+rVV10 (U = 1 eV on V)", "starting_structure": "a calculated one from the Alexandria database"}, "values": {"refractive_index_at_long_wavelengths": 1.94, "electronic_permittivity": 3.77, "refractive_index_at_589_nm": 1.41, "refractive_index_at_589_nm_by_polarisation": {"across c": 1.2, "along c": 1.85}, "birefringence_at_long_wavelengths": 0.213, "birefringence_at_589_nm": 0.652, "abbe_number": null, "onset_of_direct_absorption_at_1_per_μm_eV": 1.76, "onset_above_band_gap_eV": 0.03, "onset_of_direct_absorption_at_10_per_μm_eV": 1.87, "direct_absorption_at_589_nm_per_μm": 12, "efficiency_of_an_ideal_solar_cell_0.5_μm_thick_by_direct_absorption_percent": 22.1}, "ground_state": {"method": "r²SCAN+U+rVV10", "program": "dft", "energy_above_hull_meV_per_atom": 69, "magnetic_order": "ferromagnetic", "kind_of_order_is_decided_in_this_method": false}, "notes_on_the_results": {"notes": ["Every transition is moved up by 1.15 eV, which makes the least direct gap 1.76 eV, as in HSE06. The band gap in HSE06 is 1.73 eV, and without phonons nothing is absorbed between the two.", "The transition across r²SCAN+U+rVV10's least direct gap, at a point near k = (0.33, 0.31, 0.08), is weak: its Kane energy 2|p|²/m is 0.13 eV, as a mean over polarisations (0.20 across c and 0.00 along c). No transition at that point up to 3.0 eV higher has a mean Kane energy of 1 eV.", "Some polarisation reaches 1 per μm at 1.76 eV, but from 3.27 to 3.69 eV none does, and only at 3.72 eV do they all. By axis, it is first reached at 1.76 eV across c and 3.69 eV along c. In between, the strongest absorption falls back to 0.00 per μm, at 3.38 eV.", "Up to 9 eV, the mean ε₂, smoothed by 0.1 eV, has 7 peaks, of which the lowest in energy and the most prominent are 2.9 at 2.0 eV, 1.6 at 3.9 eV, 4.7 at 6.3 eV and 4.5 at 8.0 eV.", "Light of 589 nm lies above the direct gap, so the index there is the real part of a complex one, which we haven't tested and which can change fast with the wavelength. The mean index doesn't rise from 656 nm to 486, where it is 2.38 and 1.82, so it has no Abbe number.", "The mean indices, the absorption, its onsets and the efficiency are from n and k averaged over the three principal polarisations, whose permittivities are the eigenvalues of the complex tensor. The electronic permittivity is the mean of those eigenvalues in the static limit, and so needn't be the mean index squared. At 589 nm the three polarisations have indices of 1.20, 1.20 and 1.85, and coefficients 4πk/λ of 17, 17 and 0.03 per μm. Where the polarisations differ much, a real film or powder can be far from their mean, depending on its grains' size and orientation.", "Sunlight (AM1.5G) offers 21.6 mA/cm² above the band gap of 1.73 eV, of which a film 500 nm thick on a mirror, with no reflection at its front, absorbs 16.9. With only the radiative loss of a perfect absorber with that gap, a film's efficiency would be 22.1%. That is as uncertain as the absorption near the edge.", "The shift exceeds the gap that it corrects, so the strength of the absorption near the edge is uncertain. Where that absorption is strong, the index is uncertain too, even at long wavelengths. In a magnet one shift for all transitions is crude, and those within an ion's own shell, which colour many such crystals, are missing.", "The remaining notes are on the crystal's structure and ground state.", "The magnetic order is undecided, since the lowest states are too close to rank with confidence.", "The gap depends on the order: in r²SCAN+U+rVV10 and on the same k-points, another state, with opposed spins and no net moment, has a gap that is 0.07 eV wider."]}, "run_times": {"this_property": ["HSE06 single point with band energies (9 atoms, 36 k-points, bands at 5 k-points, spin-polarised): 75 s on 16 vCPUs (Intel Xeon).", "r²SCAN+U+rVV10 single point with independent-particle optics (9 atoms, 150 k-points, 92 bands, k·p interpolation between the k-points, spin-polarised): 88 s on 4 vCPUs (AMD EPYC).", "r²SCAN+U+rVV10 single point with independent-particle optics (9 atoms, 150 k-points, 1 k-point for the optics, 20 empty bands, spin-polarised): 2.3 min on 4 vCPUs (Intel Xeon).", "Together these used 35 vCPU-minutes."]}}